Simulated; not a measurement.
{"material": "amorphous Sn₆₁Ga₂₂Zn₁₇ oxide", "family": "amorphous oxide semiconductors", "design": {"base": "Sn", "second": "Ga", "second_percent": 22, "third": "Zn", "third_percent": 17, "fourth": null, "fourth_percent": 0}, "nominal_atomic_percent": {"Ga": 8.09, "O": 63.24, "Sn": 22.43, "Zn": 6.25}, "method": "The learned potential PET-MAD-S 1.6 cooled 6 melts of about 99 atoms (starting temperature 3500 to 3600 K) at 76 to 80 K/ps, with its pressure corrected to DFT's, to 45% of their starting temperature, and then to 300 K in a few ps. r²SCAN+rVV10 then relaxed each glass's atoms and volume at 0 K. Springs kept the hot anions from pairing. So fast a quench leaves more disorder than a real glass has, and the composition may really crystallise or unmix. VASP then calculated the cells in r²SCAN+rVV10 at one k-point, without spin. A cell counts as relaxed if no force is over 0.15 eV/Å. A learned potential proposes how the ions follow a strain or a field, and directions in which it slides are pinned. That can leave one cell's modulus a fifth too high. The moduli are Voigt's averages, an upper bound. Neighbours are counted within 1.32 times the cation's usual distance to its three nearest anions, and their means are over the cations. The mean bond length averages each kind of bond's median. The formation energy is from the elements' crystals and molecules, whose runs had their own cutoff and k-meshes, with no correction. The electrons' responses are plain r²SCAN's. ε∞ is from our DFT code, by perturbation theory on a 3×3×3 mesh, with the cells as VASP had relaxed them. The ions' part of κ is VASP's, with Born charges from a finite field at one k-point. The spectrum is VASP's, of independent electrons on a 3×3×3 mesh, with the empty bands raised by HSE06's shift. Tauc's line is fitted where α is 30,000 to 200,000 per cm, and no gap is given where it ends well below the cells' lowest transitions. The index is at 633 nm, from our DFT code's ε∞, with that spectrum's dispersion.", "check_against_measurements": {"summary": "Against measurements on dense films and bulk glasses of oxides and oxynitrides, this method's mean error, and its root-mean-square error in a change, were: density 1% low and 5% (45 cases); Young's modulus 18% low and 21% (29 cases); index 1% high and 3% (34 cases); dielectric constant κ 3% low and 37% (76 cases); Tauc gap 13% low and 23% (31 cases, and 1 with no value). Over amorphous materials of all sorts, they were 1% high and 2% for 50 bond lengths, and 1% high and 13% for 53 coordination numbers. No formation energy or thermal conductivity was compared. Those cases had ε∞ from VASP's finite field at one k-point, so the index and κ with our DFT code's ε∞ haven't been compared with measurements.", "properties": {"density": {"bar": "met", "least_change_taken_as_resolved": "12%"}, "Young's modulus": {"bar": "missed, with an error in a change of 21% (23% among films), against a bar of 11% and 64% for predicting no change", "least_change_taken_as_resolved": "26%"}, "refractive index": {"bar": "missed, with an error in a change of 4.1% among films, against a bar of 3.5% and 19% for predicting no change", "least_change_taken_as_resolved": "7%"}, "dielectric constant κ": {"bar": "missed, with an error in a change of 37% (45% among films), against a bar of 15% and 90% for predicting no change", "least_change_taken_as_resolved": "57%"}, "mean bond length": {"bar": "missed, with an error in a change of 2.7% among films, against a bar of 2% and 22% for predicting no change", "least_change_taken_as_resolved": "4%"}, "mean coordination number": {"bar": "missed, with an error in a change of 13% (15% among films), against a bar of 10% and 69% for predicting no change", "least_change_taken_as_resolved": "17%"}}}, "density_g_per_cm3": {"mean": 6.273, "standard_error": 0.069, "cells": 6}, "youngs_modulus_gpa": {"mean": 125.538, "standard_error": 4.224, "cells": 6}, "refractive_index": {"mean": 2.105, "standard_error": 0.014, "cells": 4}, "static_dielectric_constant": {"mean": 14.84, "standard_error": 0.986, "cells": 4}, "mean_coordination": {"mean": 5.417, "standard_error": 0.023, "cells": 6}, "mean_bond_length_angstrom": {"mean": 2.032, "standard_error": 0.003, "cells": 6}, "formation_energy_ev_per_atom": {"mean": -1.776, "standard_error": 0.007, "cells": 6}, "reuss_lower_bound_on_youngs_modulus_gpa": 118.476, "neighbours": {"Ga": {"O": {"number": 4.75, "median_distance_angstrom": 1.916}}, "O": {"Ga": {"number": 0.608, "median_distance_angstrom": 1.916}, "Sn": {"number": 2.077, "median_distance_angstrom": 2.069}, "Zn": {"number": 0.464, "median_distance_angstrom": 2.021}}, "Sn": {"O": {"number": 5.857, "median_distance_angstrom": 2.069}}, "Zn": {"O": {"number": 4.703, "median_distance_angstrom": 2.021}}}, "notes_on_the_results": {"remarks": ["HSE06's highest filled and lowest empty levels at Γ, which may be a defect's, lie 2.52, 2.38, 2.34, 2.46 eV apart in the cells. It puts the six levels on each side of the gap 1.17 eV further apart, on average, than r²SCAN does.", "No Tauc gap is given, since the fitted line ends below the cells' lowest transitions.", "The cells' own indices are 2.097, 2.069, 2.115, 2.136, and those cells' mean density is 6.308 g/cm³."]}, "run_times": ["r²SCAN response to a field in our DFT code, 4 runs (98 atoms): 26 to 28 s each on one H100."]}